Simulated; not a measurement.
{"formula": "SrRh6Sn3Si", "space_group": "P-6m2", "property": "electric field gradients and quadrupole couplings", "method": {"name": "r²SCAN", "program": "dft", "known_error": "In our tests on 74 crystals, 83 quadrupole couplings of various elements lay typically 10% from the measured ones, and within 25% four times in five, though small ones can be far off."}, "notes": ["The gradients are for atoms at rest. Vzz is the tensor's principal value of largest size. A coupling is the size of eQVzz/h, for the isotope's tabulated quadrupole moment Q (Stone, IAEA, INDC(NDS)-0833, 2021). A site's number counts its element's sites in the structure's order.", "Spin–orbit coupling is left out, which can move the gradients at and beside Sn. In our tests it moved some heavy elements' by next to nothing, and Bi's in Bi₂Se₃ by over half."], "caution": "Some of these results are doubtful; see the notes after them.", "structure": {"cell": {"a": 7.486, "c": 3.955}, "sites": [["Sr", "1a", 0, 0, 0], ["Rh", "3j", 0.5208, 0.4792, 0], ["Rh", "3k", 0.2118, 0.7882, 0.5], ["Sn", "3k", 0.8037, 0.1963, 0.5], ["Si", "1c", "1/3", "2/3", 0]], "relaxed_in": "r²SCAN", "starting_structure": "a guess, made by putting other elements into another crystal's structure, and relaxing or resizing it with learned potentials"}, "values": {"sites": {"Sr": {"Vzz_1e21_V_per_m2": -1.81, "asymmetry": 0.0, "Vzz_axis": "along c", "isotope": "87Sr", "quadrupole_coupling_size_MHz": 13.4, "highest_NQR_line_MHz": 2.23}, "Rh1": {"Vzz_1e21_V_per_m2": 2.87, "asymmetry": 0.26}, "Rh2": {"Vzz_1e21_V_per_m2": -3.69, "asymmetry": 0.54}, "Sn": {"Vzz_1e21_V_per_m2": 12.3, "asymmetry": 0.53}, "Si": {"Vzz_1e21_V_per_m2": 0.99, "asymmetry": 0.0}}}, "ground_state": {"method": "r²SCAN", "program": "dft", "energy_above_hull_meV_per_atom": 0, "magnetic_order": "none"}, "notes_on_the_results": {"notes": ["At Rh1, Rh2, Sn and Si, a coarser mesh of k-points may change the gradient by up to a quarter, or by 0.04 × 10²¹ V/m² where it is small."]}, "run_times": {"this_property": ["r²SCAN single point with electric field gradients (11 atoms, 1,296 k-points): 21 s on 16 vCPUs (AMD EPYC).", "r²SCAN single point with electric field gradients (11 atoms, 637 k-points): 32 s on 4 vCPUs (AMD EPYC).", "Together these used 7.7 vCPU-minutes."]}}